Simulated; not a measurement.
{"formula": "Ba2LaFe3O9", "space_group": "P-3m1", "property": "orbital make-up of the electronic states", "method": {"name": "r²SCAN+U (U = 2.5 eV on Fe), with Löwdin's projections of the states", "program": "our DFT code", "known_error": "In our tests on eleven compounds of Cr to Ni, VASP's U, which acts on other orbitals than our DFT code's, gave the d states 1 to 9 points more of the valence edge, in one made the lowest empty state another band's, and moved the d states' centre up by up to 0.4 eV and the anion's p down by up to 0.6 in the five where those were compared, while another choice of orbitals often changes a share by 10 to 60% of itself."}, "notes": ["Our DFT code projects the states on free atoms' orbitals, made orthogonal by Löwdin's method, and our own script averages over energy, so counts and shares are approximate.", "A shell's centre is the mean energy of the middle 80% of its filled states, over all its element's atoms, and its marks are the means around their 10% and 90% points. Its count includes its share of the bonds, so a formally empty shell has one too.", "What a shell has below the lowest energy that is counted, as in the 2s bands of N, O and F, is left out, so its count can be short.", "Energies are from the valence-band top, and states are counted down to −12 eV, or −17 for Ba 5p. A shell may have gaps between its marks, so its centre is a mean and needn't be a level. Weight in a distant band can pull a mark far out, and the centre too.", "The U lowers the filled states of the shell that it acts on and raises the empty ones, so these figures depend on its size.", "The shares of the highest filled and the lowest empty state are means over any states that are degenerate with them. Those within 0.3 eV can differ, since a flatter band nearby can outweigh that state.", "The rest of the states lies in shells that aren't named, such as most elements' outer s, or in no orbital, as between the atoms. Most metals' empty p shells aren't projected on, so their neighbours' counts and shares take in part of that weight.", "The empty d shell of Ba is projected on for the shares, and not for the counts.", "The d shells of Ba and La are wide enough to take in part of the neighbours' states, so their weight in the filled states can be too high.", "The f shell of La is empty in the free atom, so its count is mixed in from other states, and its weight in the filled states depends much on the projection.", "These states are calculated without spin–orbit coupling, which would split Ba 5p.", "The remaining notes are on the crystal's structure and ground state.", "In our tests on oxides, the gap in r²SCAN with a U missed measured ones by 0.5 eV on average, and was about as often too wide as too narrow.", "r²SCAN+U can choose the wrong magnetic order, or give one to a crystal that really has none."], "caution": "The crystal's structure or ground state is in some doubt; see the notes after the results.", "structure": {"cell": {"a": 5.577, "c": 6.817}, "sites": [["Ba", "2d", "1/3", "2/3", 0.3364], ["La", "1a", 0, 0, 0], ["Fe", "1b", 0, 0, 0.5], ["Fe", "2d", "1/3", "2/3", 0.8317], ["O", "3e", 0.5, 0, 0], ["O", "6i", 0.1639, 0.8361, 0.681]], "relaxed_in": "r²SCAN+U (U = 2.5 eV on Fe)", "starting_structure": "a calculated one from the Materials Project"}, "values": {"filled_shells": {"Ba 5p": {"electrons_per_atom": 5.9, "centre_eV": -10.16, "lower_mark_eV": -10.5, "upper_mark_eV": -7.9}, "La 5d": {"electrons_per_atom": 1.1, "centre_eV": -2.66, "lower_mark_eV": -5.6, "upper_mark_eV": -1.3}, "La 4f": {"electrons_per_atom": 0.2, "centre_eV": -1.72, "lower_mark_eV": -4.4, "upper_mark_eV": -0.7}, "Fe 3d": {"electrons_per_atom": 5.7, "centre_eV": -5.6, "lower_mark_eV": -6.9, "upper_mark_eV": -1.8}, "O 2p": {"electrons_per_atom": 5.1, "centre_eV": -2.26, "lower_mark_eV": -5.3, "upper_mark_eV": -0.6}}, "shares_within_0.3_eV_of_the_valence_band_top_percent": {"O 2p": 80, "Fe 3d": 16, "the rest": 4}, "shares_within_0.3_eV_of_the_conduction_band_bottom_percent": {"O 2p": 66, "Fe 3d": 26, "the rest": 8}, "shares_of_the_highest_filled_state_percent": {"O 2p": 81, "Fe 3d": 16, "the rest": 3}, "shares_of_the_lowest_empty_state_percent": {"O 2p": 64, "Fe 3d": 26, "the rest": 10}}, "ground_state": {"method": "r²SCAN+U", "program": "our DFT code", "energy_above_hull_meV_per_atom": 19, "magnetic_order": "antiferromagnetic"}, "notes_on_the_results": {"notes": ["The highest energy at which Ba 5p holds most of the states is −9.74 eV, and the next band begins 2.65 eV above that.", "The remaining notes are on the crystal's structure and ground state.", "In its magnetic order, a distortion shifts atoms by up to 0.05 Å, which is averaged out in the structure that is given.", "The electrons with a U may settle in several states, and this is the lowest that a search found in this cell."]}, "run_times": {"this_property": ["Our DFT code, r²SCAN+U single point with density of states, 2 runs (30 atoms, 108 k-points, 576-point k-mesh for the density of states, spin-polarised): 1.8 min each on 16 vCPUs (AMD EPYC).", "Of these, the runs added for the analysis of the shells (methods run: r²SCAN+U) used 29 vCPU-minutes.", "Of these, the runs added for the analysis of the band edges (methods run: r²SCAN+U) used 28 vCPU-minutes.", "A calculation may also rest on runs that weren't added for it."]}}